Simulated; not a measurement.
{"formula": "Sr3InSn3", "space_group": "C2/m", "property": "orbital make-up of the electronic states", "method": {"name": "r²SCAN, with Löwdin's projections of the states", "program": "our DFT code", "known_error": "In our tests on 61 crystals, our DFT code and VASP agreed within 0.05 eV on a centre and 1 point on a share nine times in ten, but another choice of orbitals often changes a share by 10 to 60% of itself, and typically moves a centre by 0.1 eV, or by 0.3 for an early metal's d and 0.7 for a metal's p."}, "notes": ["Our DFT code projects the states on free atoms' orbitals, made orthogonal by Löwdin's method, and our own script averages over energy, so counts and shares are approximate.", "A shell's centre is the mean energy of the middle 80% of its filled states, over all its element's atoms, and its marks are the means around their 10% and 90% points. Its count includes its share of the bonds, so a formally empty shell has one too.", "Energies are from the Fermi level, and states are counted down to −17 eV. A shell may have gaps between its marks, so its centre is a mean and needn't be a level. Weight in a distant band can pull a mark far out, and the centre too.", "Densities of states are of both spins, and are converged to about 5%, except beside narrow peaks and in dips. Those at the Fermi level are averaged over about 0.1 eV, so beside a steep edge they take in its tail.", "The rest of the states lies in shells that aren't named, such as most elements' outer s, or in no orbital, as between the atoms. Most metals' empty p shells aren't projected on, so their neighbours' counts and shares take in part of that weight.", "The empty d shell of Sr is projected on for the shares, and not for the counts.", "The d shell of Sr is wide enough to take in part of the neighbours' states, so its weight at the Fermi level can be too high.", "These states are calculated without spin–orbit coupling, which would split In 5p and Sn 5p."], "values": {"filled_shells": {"In 5s": {"electrons_per_atom": 1.3, "centre_eV": -6.0, "lower_mark_eV": -9.0, "upper_mark_eV": -2.5}, "In 5p": {"electrons_per_atom": 2.3, "centre_eV": -3.2, "lower_mark_eV": -7.9, "upper_mark_eV": -0.9}, "Sn 5s": {"electrons_per_atom": 1.6, "centre_eV": -7.35, "lower_mark_eV": -9.0, "upper_mark_eV": -3.7}, "Sn 5p": {"electrons_per_atom": 3.4, "centre_eV": -2.18, "lower_mark_eV": -5.1, "upper_mark_eV": -0.8}}, "states_at_the_fermi_level_per_eV_per_atom": 0.29, "mean_states_per_eV_per_atom_in_ranges_from_the_fermi_level": {"−1.5 to 0 eV": 0.41, "−0.3 to 0 eV": 0.24, "0 to 0.3 eV": 0.46, "0 to 1.5 eV": 0.57}, "shares_at_the_fermi_level_percent": {"Sr 4d": 44, "Sn 5p": 32, "In 5p": 9, "Sn 5s": 4, "In 5s": 3, "the rest": 9}, "states_at_the_fermi_level_per_eV_per_atom_of_its_element": {"Sr 4d": 0.29, "In 5s": 0.064, "In 5p": 0.18, "Sn 5s": 0.024, "Sn 5p": 0.21}}, "structure": {"cell": {"a": 12.302, "b": 5.022, "c": 15.806, "beta": 108.54}, "sites": [["Sr", "4i", 0.017, 0, 0.3798], ["Sr", "4i", 0.1052, 0, 0.9241], ["Sr", "4i", 0.2269, 0, 0.2255], ["In", "4i", 0.2833, 0, 0.6081], ["Sn", "4i", 0.3562, 0, 0.4461], ["Sn", "4i", 0.392, 0, 0.9243], ["Sn", "4i", 0.4883, 0, 0.774]], "relaxed_in": "r²SCAN", "starting_structure": "a calculated one from the Alexandria database"}, "ground_state": {"method": "r²SCAN", "program": "our DFT code", "energy_above_hull_meV_per_atom": 30, "magnetic_order": "none"}, "notes_on_the_results": {"notes": ["Within 1.5 eV of the Fermi level the density of states, per eV and atom and averaged over about 0.1 eV, is highest (0.84) at the lower end of that range. Within 1.5 eV of the Fermi level it is lowest (0.21) at −0.10 eV."]}, "run_times": {"this_property": ["Our DFT code, r²SCAN single point with density of states, 2 runs (14 atoms, 8×8×8 k-mesh, 14×14×14 k-mesh for the density of states): 4.2 to 5.1 min each on 16 vCPUs (AMD EPYC).", "Of these, the runs added for the analysis of the shells (methods run: r²SCAN) used 67 vCPU-minutes.", "Of these, the runs added for the analysis of the Fermi level (methods run: r²SCAN) used 82 vCPU-minutes.", "A calculation may also rest on runs that weren't added for it."]}}